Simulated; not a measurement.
{"formula": "C12H10Cl2N4Zn", "space_group": "C2/c", "property": "spin–orbit splittings at the band edges", "method": {"name": "r²SCAN with spin–orbit coupling", "program": "dft", "known_error": "In our tests on 11 semiconductors with no atom heavier than tellurium, r²SCAN's split-off energies were typically 5% under the measured ones (in Carrier and Wei, arXiv:cond-mat/0403409), while its gaps are usually too narrow, and its spin splittings have had only one test against measurement (Sakano et al., arXiv:1205.3005)."}, "notes": ["The bands, and so the gap, were made self-consistent with spin–orbit coupling, with no atom moved.", "The crystal has an inversion, which with time reversal keeps every level twofold, so no band's spins are split.", "Coordinates of k are in the reciprocal axes of the conventional cell.", "The remaining notes are on the crystal's structure and ground state.", "The gap in r²SCAN+rVV10 is typically 20 to 30% too narrow, by our tests."], "structure": {"cell": {"a": 12.773, "b": 6.321, "c": 16.175, "beta": 91.95}, "sites": [["Zn", "4e", 0, 0.0294, 0.25], ["C", "8f", 0.01, 0.1688, 0.4242], ["C", "8f", 0.0619, 0.2962, 0.4795], ["C", "8f", 0.1143, 0.3638, 0.3533], ["C", "8f", 0.1915, 0.4143, 0.9666], ["C", "8f", 0.2121, 0.2383, 0.9182], ["C", "8f", 0.2291, 0.4267, 0.0482], ["N", "8f", 0.0439, 0.2109, 0.3461], ["N", "8f", 0.1277, 0.4203, 0.4338], ["H", "8f", 0.0503, 0.0536, 0.0661], ["H", "8f", 0.0579, 0.3124, 0.5456], ["H", "8f", 0.1573, 0.4332, 0.3039], ["H", "8f", 0.1815, 0.2272, 0.8549], ["H", "8f", 0.2135, 0.4356, 0.5858], ["Cl", "8f", 0.1281, 0.1754, 0.7006]], "relaxed_in": "r²SCAN+rVV10", "starting_structure": "a measured one from the Crystallography Open Database"}, "values": {"r²SCAN_gap_without_the_coupling_eV": 3.65, "r²SCAN_gap_with_the_coupling_eV": 3.65, "valence_top_at": "zone-boundary point k = (1, 0, 0)", "conduction_bottom_at": "Γ", "valence_spin_splitting_meV": 0, "valence_spin_splitting_coefficient_α_eV_Å": 0, "conduction_spin_splitting_meV": 0, "conduction_spin_splitting_coefficient_α_eV_Å": 0}, "ground_state": {"method": "r²SCAN+rVV10", "program": "dft", "energy_above_hull_meV_per_atom": 210, "magnetic_order": "none"}, "notes_on_the_results": {"notes": ["Without the coupling, neither edge is a threefold level that lies clear of the other bands, so no split-off energy is given.", "The remaining notes are on the crystal's structure and ground state.", "Its volume ends 5% smaller than in the measured structure from which it began. The calculation leaves out thermal and zero-point expansion."]}, "run_times": {"this_property": ["r²SCAN single point, 2 runs (58 atoms): 12 s (16 k-points) and 19 s (72 k-points) on 16 vCPUs (AMD EPYC).", "r²SCAN single point with band energies, 2 runs (58 atoms, 16 k-points): 14 s (bands at 38 k-points) and 23 s (bands at 34 k-points) on 16 vCPUs (AMD EPYC).", "r²SCAN+SOC single point with band energies (58 atoms, 16 k-points, with a search for the band edges over many further k-points): 28 s on 16 vCPUs (AMD EPYC).", "Together these used 26 vCPU-minutes."]}}